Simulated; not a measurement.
{"formula": "CsHg2InCl4", "space_group": "P1", "property": "band gap", "method": {"name": "HSE06, without phonons or spin–orbit coupling, but for the values that name the coupling", "program": "dft", "known_error": "In our tests on 150 semiconductors to which it gave 1 to 4 eV, HSE06 missed the measured gap by 0.3 eV on average, and was up to about 1 eV too narrow in ionic ones."}, "notes": ["HSE06's band edges were sought on its k-mesh, at points where the ground state's bands lie at or near their edges, and where its own levels pointed to a narrower gap. So a place that symmetry doesn't fix is usually taken from those bands, and is only rough.", "The change that spin–orbit coupling makes to the gap is from HSE06 made self-consistent with it.", "Coordinates of k are in the reciprocal axes of the conventional cell."], "caution": "The crystal's structure or ground state is in some doubt; see the notes after the results.", "values": {"band_gap_eV": 2.81, "gap_type": "indirect", "valence_top_at": "Γ", "conduction_bottom_at": "near k = (0.17, 0.33, 0)", "least_direct_gap_eV": 3.03, "least_direct_gap_at": "near k = (0.08, 0.31, −0.08)", "band_gap_with_spin_orbit_eV": 2.77, "least_direct_gap_with_spin_orbit_eV": 3.01}, "structure": {"cell": {"a": 6.214, "b": 6.649, "c": 6.528, "alpha": 100.96, "beta": 101.24, "gamma": 97.21}, "sites": [["Cs", "1a", 0, 0, 0], ["Hg", "1a", 0.1387, 0.5961, 0.3316], ["Hg", "1a", 0.6757, 0.8081, 0.4154], ["In", "1a", 0.5166, 0.3927, 0.8202], ["Cl", "1a", 0.2536, 0.1324, 0.5622], ["Cl", "1a", 0.4319, 0.7347, 0.8704], ["Cl", "1a", 0.5551, 0.2713, 0.1447], ["Cl", "1a", 0.8746, 0.4277, 0.7417]], "relaxed_in": "r²SCAN+rVV10", "starting_structure": "a calculated one from the Alexandria database"}, "ground_state": {"method": "r²SCAN+rVV10", "program": "dft", "energy_above_hull_meV_per_atom": 134, "band_gap_eV": 2.49, "band_gap_with_spin_orbit_eV": 2.46, "magnetic_order": "none"}, "notes_on_the_results": {"notes": ["The remaining notes are on the crystal's structure and ground state.", "The crystal's relaxation moved far from the starting structure."]}, "run_times": {"this_property": ["HSE06 single point with band energies, 2 runs (8 atoms): 21 s (18 k-points, bands at 2 k-points) and 46 s (48 k-points, bands at 6 k-points) on 16 vCPUs (Intel Xeon).", "HSE06+SOC single point with band energies (8 atoms, 18 k-points, bands at 2 k-points): 3.1 min on 16 vCPUs (Intel Xeon).", "Together these used 67 vCPU-minutes."]}}